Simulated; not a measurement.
{"formula": "TaPd9In2", "space_group": "P4/mmm", "property": "pair of antisites", "of": {"defect": "In and Ta on each other's sites", "charge": 0}, "method": {"name": "r²SCAN supercell, relaxed in a fixed cell", "program": "dft", "known_error": "It wasn't checked against measurement; in our tests larger cells changed it by up to 0.52 eV, and may change it by more where the two atoms aren't neighbours or leave their sites."}, "notes": ["Two nearby atoms of unlike elements, from among In, Pd and Ta, were exchanged in a supercell of 96 atoms that repeats every 11.2 Å, and all atoms were relaxed in the fixed cell.", "An element's sites are numbered in the order in which the structure lists them.", "The values leave out spin–orbit coupling."], "structure": {"cell": {"a": 3.963, "c": 12.008}, "sites": [["Ta", "1a", 0, 0, 0], ["Pd", "1c", 0.5, 0.5, 0], ["Pd", "2e", 0, 0.5, 0.5], ["Pd", "2h", 0.5, 0.5, 0.3286], ["Pd", "4i", 0, 0.5, 0.1572], ["In", "2g", 0, 0, 0.3351]], "relaxed_in": "r²SCAN", "starting_structure": "a calculated one from the Alexandria database"}, "values": {"energy_to_exchange_two_nearby_atoms_eV": 0.28}, "ground_state": {"method": "r²SCAN", "program": "dft", "energy_above_hull_meV_per_atom": 0, "magnetic_order": "none"}, "notes_on_the_results": {"notes": ["The cheapest pair is In–Ta (4.02 Å), whose exchange takes 0.28 eV.", "The mean distance to the atoms that were nearest to each site goes from 2.84 to 2.78 Å with Ta on In's site (12 Pd, which end at 2.70 to 2.90 Å) and from 2.76 to 2.81 Å with In on Ta's site (12 Pd).", "A learned potential (PET-OMat) gave DFT its first guesses, and found no other low minimum by pushing the atoms around this pair, leaving aside any in which it goes back. Also relaxed: In–Pd2 (2.80 Å), 0.72 eV higher. That comparison is only on the relaxation's coarser k-points. Further pairs were relaxed only with that potential, which puts In–Pd3 (2.80 Å), In–Pd4 (2.91 Å), Pd4–Ta (2.74 Å) and 4 more higher, though it can misrank them."]}, "run_times": {"this_property": ["The learned potential PET-OMat, relaxations of a supercell with an antisite pair (96 atoms, 9 defect positions): 28 s on 16 vCPUs (AMD EPYC).", "r²SCAN relaxation in a fixed cell, 3 runs (96 atoms, 3×3×3 k-mesh, 4 steps): 94 s to 2.9 min each on 16 vCPUs, summing to 7.0 min.", "r²SCAN single point, 5 runs (96 atoms): from 2.4 min to 6.7 min (both of those: 3×3×3 k-mesh, spin-polarised) on 16 vCPUs, summing to 21 min.", "r²SCAN single point, 2 runs (12 atoms): 9 s (216 k-points) and 42 s (1,000 k-points) on 4 vCPUs (AMD EPYC).", "Together these used 7.8 vCPU-hours.", "Its runs, timed or not, include those on the perfect crystal."]}}